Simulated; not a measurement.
{"formula": "Y2Pd3CuGa4", "space_group": "P-4m2", "property": "electric field gradients and quadrupole couplings", "method": {"name": "r²SCAN", "program": "dft", "known_error": "In our tests on 74 crystals, 83 quadrupole couplings of various elements lay typically 10% from the measured ones, and within 25% four times in five, though small ones can be far off."}, "notes": ["The gradients are for atoms at rest. Vzz is the tensor's principal value of largest size. A coupling is the size of eQVzz/h, for the isotope's tabulated quadrupole moment Q (Stone, IAEA, INDC(NDS)-0833, 2021). A site's number counts its element's sites in the structure's order."], "caution": "Some of these results are doubtful; see the notes after them.", "structure": {"cell": {"a": 4.162, "c": 10.428}, "sites": [["Y", "2g", 0, 0.5, 0.249], ["Pd", "1a", 0, 0, 0], ["Pd", "2g", 0, 0.5, 0.6376], ["Cu", "1b", 0.5, 0.5, 0], ["Ga", "1c", 0.5, 0.5, 0.5], ["Ga", "1d", 0, 0, 0.5], ["Ga", "2g", 0, 0.5, 0.8723]], "relaxed_in": "r²SCAN", "starting_structure": "a calculated one from the Alexandria database"}, "values": {"sites": {"Y": {"Vzz_1e21_V_per_m2": 3.99, "asymmetry": 0.08}, "Pd1": {"Vzz_1e21_V_per_m2": null}, "Pd2": {"Vzz_1e21_V_per_m2": null}, "Cu": {"Vzz_1e21_V_per_m2": 0.92, "asymmetry": 0.0, "Vzz_axis": "along c", "isotope": "63Cu", "quadrupole_coupling_size_MHz": 4.89, "highest_NQR_line_MHz": 2.44}, "Ga1": {"Vzz_1e21_V_per_m2": -3.53, "asymmetry": 0.0, "isotope": "69Ga", "quadrupole_coupling_size_MHz": 14.6, "highest_NQR_line_MHz": 7.3}, "Ga2": {"Vzz_1e21_V_per_m2": -3.69, "asymmetry": 0.0, "isotope": "69Ga", "quadrupole_coupling_size_MHz": 15.2, "highest_NQR_line_MHz": 7.62}, "Ga3": {"Vzz_1e21_V_per_m2": 1.69, "asymmetry": 0.26, "isotope": "69Ga", "quadrupole_coupling_size_MHz": 7.0, "highest_NQR_line_MHz": 3.54}}}, "ground_state": {"method": "r²SCAN", "program": "dft", "energy_above_hull_meV_per_atom": 36, "magnetic_order": "none"}, "notes_on_the_results": {"notes": ["In 10²¹ V/m², Vzz comes out as +0.35 (asymmetry 0.00) at Pd1 and +0.22 (asymmetry 0.42) at Pd2. That isn't given as a value, since it changes much with the k-points.", "At Cu, a coarser mesh of k-points changes the gradient by 12%.", "By Löwdin's projections, Cu's d orbitals hold 9.70 electrons, and dxy + dx²−y² − (dxz + dyz)/2 − dz² is +0.01, with z along the axis of Vzz. These counts move charge from anions to cations, so they compare only between sites with like neighbours, and to about 0.03 electron. A positive imbalance makes Vzz more positive, but uneven p orbitals, which aren't counted, often outweigh it.", "At Y, Ga1, Ga2 and Ga3, a coarser mesh of k-points may change the gradient by up to a quarter, or by 0.04 × 10²¹ V/m² where it is small."]}, "run_times": {"this_property": ["r²SCAN single point with electric field gradients (10 atoms, 2,250 k-points): 36 s on 16 vCPUs (AMD EPYC).", "r²SCAN single point with electric field gradients (10 atoms, 1,014 k-points): 73 s on 4 vCPUs (AMD EPYC).", "r²SCAN single point (10 atoms, 486 k-points): 56 s on 4 vCPUs (AMD EPYC).", "Together these used 18 vCPU-minutes."]}}